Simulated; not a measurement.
{"formula": "Rb3Ba2US6", "space_group": "C2/m", "property": "refractive index and optical absorption", "method": {"name": "r²SCAN+rVV10 by independent particles, moved to HSE06's gap, without excitons, local fields, phonons or spin–orbit coupling", "program": "dft", "known_error": "We have no test on magnets, and in our tests on 54 other crystals with direct gaps over 1.2 eV, it missed the refractive index measured below the gap by 3% on average."}, "notes": ["In a magnet one shift for all transitions is crude, and those within an ion's own shell, which colour many such crystals, are missing. With uranium, spin–orbit coupling could lower the edge by anything from almost nothing to about 1.2 eV, and no value from this spectrum is corrected for that. If p, d or f levels of uranium form a band edge, spin–orbit coupling mixes them, which can brighten a weak or forbidden transition, though not one that parity forbids. r²SCAN+rVV10 misplaces the f levels of uranium, so the transitions from or to them are unreliable.", "Spin–orbit coupling, which is left out, splits a partly filled f shell, and may change the gap and this spectrum markedly.", "The onsets share the error of HSE06's gap. We have no test on such magnets, and in our tests on four magnetic dioxides of actinides HSE06 missed the measured gap by 0.3 eV on average.", "Coordinates of k are in the reciprocal axes of the conventional cell.", "The remaining notes are on the crystal's structure and ground state.", "A partly filled 5f shell has several states in r²SCAN, and a calculation can end in one that is up to 0.1 eV per atom above the lowest, with another gap and another ranking of the magnetic orders.", "The ground state's moments on uranium are the spins alone, without the orbital moments that spin–orbit coupling brings. The real moments on uranium, and their order, may be quite different, or they may vanish.", "r²SCAN puts the filled 5f levels of uranium too high and the empty ones too low, so the real gap may be much wider than r²SCAN's.", "With spin–orbit coupling a gap in r²SCAN+rVV10 is usually too narrow, so it needn't be nearer the real one than the gap without.", "r²SCAN+rVV10 can choose the wrong magnetic order, or give one to a crystal that really has none."], "caution": "The crystal's structure or ground state is in some doubt; see the notes after the results.", "values": {"refractive_index_at_long_wavelengths": 2.03, "electronic_permittivity": 4.13, "refractive_index_at_589_nm": 2.12, "refractive_index_at_589_nm_by_polarisation": {"perpendicular to the ab plane": 2.07, "along b": 2.14, "along a": 2.15}, "birefringence_at_long_wavelengths": 0.061, "birefringence_at_589_nm": 0.075, "abbe_number": 15, "onset_of_direct_absorption_at_1_per_μm_eV": 3.33, "onset_above_band_gap_eV": 0.61, "onset_of_direct_absorption_at_10_per_μm_eV": 3.72, "direct_absorption_at_589_nm_per_μm": 0, "efficiency_of_an_ideal_solar_cell_0.5_μm_thick_by_direct_absorption_percent": 2.2}, "structure": {"cell": {"a": 7.648, "b": 13.206, "c": 7.937, "beta": 108.85}, "sites": [["Rb", "2a", 0, 0, 0], ["Rb", "4g", 0, 0.328, 0], ["Ba", "4h", 0, 0.1662, 0.5], ["U", "2d", 0, 0.5, 0.5], ["S", "4i", 0.283, 0, 0.7022], ["S", "8j", 0.211, 0.3564, 0.7021]], "relaxed_in": "r²SCAN+rVV10", "starting_structure": "a calculated one from the Alexandria database"}, "ground_state": {"method": "r²SCAN+rVV10", "program": "dft", "energy_above_hull_meV_per_atom": 0, "magnetic_order": "ferromagnetic", "kind_of_order_is_decided_in_this_method": false}, "notes_on_the_results": {"notes": ["Every transition is moved up by 1.35 eV, which makes the least direct gap 2.78 eV, as in HSE06. The band gap in HSE06 is 2.72 eV, and without phonons nothing is absorbed between the two.", "The transition across r²SCAN+rVV10's least direct gap, at the zone-boundary point k = (0, 0, 0.5), is forbidden or nearly so: its Kane energy 2|p|²/m is under 0.01 eV. The first transition at that point whose mean Kane energy is 1 eV or more lies 2.34 eV higher.", "Direct absorption that is under 1 per μm, but can still matter in a thick piece, begins at the least direct gap of 2.78 eV.", "The polarisations' onsets lie close together: their spread, from where one reaches 1 per μm to where all do, is 0.02 eV.", "Up to 10 eV, the mean ε₂, smoothed by 0.1 eV, has peaks of 2.6 at 4.0 eV, 4.5 at 5.6 eV and 5.4 at 9.3 eV.", "Sunlight (AM1.5G) offers 3.8 mA/cm² above the band gap of 2.72 eV, of which a film 500 nm thick on a mirror, with no reflection at its front, absorbs 1.0 by direct transitions. With only the radiative loss of a perfect absorber with that gap, a film's efficiency would be 2.2%.", "The remaining notes are on the crystal's structure and ground state.", "The magnetic order is undecided, since the lowest states are too close to rank with confidence. The spins lie 7.6 Å or more apart and hardly couple, so they would be paramagnetic at all but the lowest temperatures."]}, "run_times": {"this_property": ["HSE06 single point with band energies, 2 runs (12 atoms, 3×3×3 k-mesh, bands at 6 k-points, spin-polarised): 4.1 to 5.1 min each on 16 vCPUs.", "PBEsol+U single point, 2 runs (12 atoms, 8 k-points, spin-polarised): 14 to 17 s each on 4 vCPUs (Intel Xeon).", "PBEsol+U search for the lowest filling of the orbitals (12 atoms, 8 k-points, spin-polarised, light settings): 77 s on 4 vCPUs (Intel Xeon).", "r²SCAN+rVV10 single point with independent-particle optics, 2 runs (12 atoms, 128 k-points, spin-polarised): 53 s (1 k-point for the optics, 42 empty bands) and 7.8 min (88 empty bands, k·p interpolation between the k-points) on 16 vCPUs (AMD EPYC).", "Together these used 4.9 vCPU-hours."]}}